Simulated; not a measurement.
{"formula": "Ba2PtAg", "space_group": "P2_1/m", "property": "relaxed structure and formation energy", "method": {"name": "r²SCAN", "program": "our DFT code", "known_error": "On alloys and other crystals with few anions or none in our tests, it missed measured formation enthalpies by 0.05 eV per atom and volumes by 1.5% on average. Its competing phases and elements may have used any of our builds. Put on one zero, their energies agreed within 0.13 meV per atom in nine of ten, but about one magnetic run in fifty ended in another state."}, "notes": ["A learned potential took the relaxation's first steps, and DFT finished it. No distortion of lower symmetry was looked for, except any that an order of spins or orbitals brings, so the crystal may be unstable against one.", "The values with spin–orbit coupling rest on a further run, with no atom moved. All the others leave it out. In our tests on six compounds, our DFT code and VASP differed by 0.01 eV per atom on average in the coupling's effect on the formation energy.", "The hull is built from a list of measured and predicted phases of these elements, in the same method. Most of those were relaxed by a learned potential and then loosely by DFT, which in a few left the potential's cell as it was.", "In our tests the cohesive energies of 22 transition metals missed by 0.4 eV per atom on average, and a compound carries its elements' errors in proportion.", "The states at the Fermi level are averaged over about 0.1 eV.", "A label such as Ba1 counts that element's sites, in the structure's order.", "The formation energy is relative to bcc Ba, fcc Pt and fcc Ag."], "values": {"formation_energy_eV_per_atom": -0.58, "energy_above_hull_meV_per_atom": 23, "cohesive_energy_eV_per_atom": 3.74, "band_gap_eV": 0.0, "states_at_fermi_level_per_eV_per_atom": 0.56, "unenhanced_sommerfeld_coefficient_mJ_per_K2_per_mol_of_atoms": 1.31, "density_g_per_cm3": 7.39, "volume_Å3_per_atom": 32.44, "magnetic_order": "none", "formation_energy_with_spin_orbit_eV_per_atom": -0.548, "band_gap_with_spin_orbit_eV": 0.0, "states_at_fermi_level_with_spin_orbit_per_eV_per_atom": 0.57, "dimensions_of_bonding": 3, "is_polar": false, "nearest_neighbours_Å": {"Pt–Ag": 2.93, "Ba–Pt": 3.29}, "neighbours": {"Ba1": "4 Pt (2 at 3.31 and 2 at 3.51 Å), 3 Ag (1 at 3.35 and 2 at 3.43 Å) and 7 Ba at 4.11 to 4.32 Å", "Ba2": "3 Pt (2 at 3.29 and 1 at 3.41 Å), 4 Ag (1 at 3.34, 2 at 3.43 and 1 at 3.58 Å) and 5 Ba (2 at 4.02, 2 at 4.24 and 1 at 4.32 Å)", "Pt": "2 Ag at 2.93 Å (107° apart) and 7 Ba at 3.29 to 3.51 Å", "Ag": "2 Pt at 2.93 Å (107° apart) and 7 Ba at 3.34 to 3.58 Å"}, "lowest_mixture_of_other_formulas": [{"formula": "BaAg2", "space_group": "P6/mmm", "share_of_atoms": 0.375, "formation_energy_eV_per_atom": -0.291, "structure_is_from": "the Materials Project"}, {"formula": "Ba2Pt", "space_group": "R-3m", "share_of_atoms": 0.375, "formation_energy_eV_per_atom": -0.723, "structure_is_from": "Alexandria"}, {"formula": "BaPt", "space_group": "P6_3/mmc", "share_of_atoms": 0.25, "formation_energy_eV_per_atom": -0.893, "structure_is_from": "the Materials Project"}], "energy_above_that_mixture_meV_per_atom": 23}, "structure": {"cell": {"a": 6.516, "b": 4.718, "c": 9.035, "beta": 110.92}, "sites": [["Ba", "2e", 0.2167, 0.25, 0.4398], ["Ba", "2e", 0.2329, 0.25, 0.9216], ["Pt", "2e", 0.6404, 0.25, 0.2853], ["Ag", "2e", 0.6444, 0.25, 0.7833]], "relaxed_in": "r²SCAN", "before_relaxation": {"source": "a calculated one from the Alexandria database", "space_group": "P2_1/m", "cell": {"a": 6.562, "b": 4.802, "c": 9.073, "beta": 111.03}, "sites": [["Ba", "2e", 0.2169, 0.25, 0.4388], ["Ba", "2e", 0.2336, 0.25, 0.9218], ["Pt", "2e", 0.6402, 0.25, 0.2858], ["Ag", "2e", 0.6473, 0.25, 0.7844]]}}, "notes_on_the_results": {"notes": ["The BaAg₂ in the mixture lies 7 meV per atom below a measured form, which is in space group Imma (COD 2009180).", "Learned potentials relaxed some other structures of this formula and put them higher, and DFT didn't calculate them. The nearest is in space group Fm-3m, and is estimated to lie about 60 meV per atom higher.", "The relaxed crystal is itself among the listed phases, one from Alexandria.", "No lower state came from starting with parallel or opposed spins."]}, "run_times": {"relaxation_and_ground_state": ["The learned potential PET-MAD, first guess at the structure, which DFT may not use (8 atoms): 12 s on 4 vCPUs (Intel Xeon).", "Our DFT code, r²SCAN single point, 8 runs (8 atoms): from 14 s to 26 s (both of those: 120 k-points, spin-polarised, light settings) on 4 vCPUs, summing to 2.5 min.", "Our DFT code, r²SCAN single point, 3 runs: from 8 s (8 atoms, 336 k-points) to 14 s (16 atoms, 60 k-points, spin-polarised, light settings) on 16 vCPUs (AMD EPYC), summing to 34 s.", "Our DFT code, r²SCAN relaxation (8 atoms, 144 k-points, 4 steps): 10 s on 16 vCPUs (AMD EPYC).", "Our DFT code, r²SCAN single point with band energies (8 atoms, 180 k-points, bands at 272 k-points): 16 s on 16 vCPUs (AMD EPYC).", "Our DFT code, r²SCAN single point with density of states (8 atoms, 72 k-points, 576-point k-mesh for the density of states): 10 s on 16 vCPUs (AMD EPYC).", "Our DFT code, r²SCAN+SOC single point with density of states (8 atoms, 72 k-points, 576-point k-mesh for the density of states): 40 s on 16 vCPUs (AMD EPYC).", "Together these used 40 vCPU-minutes."]}}